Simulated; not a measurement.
{"material": "amorphous Sn₅₆Zn₃₂Si₁₂ oxide", "family": "amorphous oxide semiconductors", "design": {"base": "Sn", "second": "Zn", "second_percent": 32, "third": "Si", "third_percent": 12, "fourth": null, "fourth_percent": 0}, "nominal_atomic_percent": {"O": 62.69, "Si": 4.48, "Sn": 20.9, "Zn": 11.94}, "method": "One cell of this glass, which learned potentials quenched from the melt and DFT then relaxed. One cell's values scatter about the glass's. Springs kept the hot anions from pairing. So fast a quench leaves more disorder than a real glass has, and the composition may really crystallise or unmix. VASP then calculated the cells in r²SCAN+rVV10 at one k-point, without spin. A cell counts as relaxed if no force is over 0.15 eV/Å. A learned potential proposes how the ions follow a strain or a field, and directions in which it slides are pinned. That can leave one cell's modulus a fifth too high. The moduli are Voigt's averages, an upper bound. Neighbours are counted within 1.32 times the cation's usual distance to its three nearest anions, and their means are over the cations. The mean bond length averages each kind of bond's median. The formation energy is from the elements' crystals and molecules, whose runs had their own cutoff and k-meshes, with no correction. The electrons' responses are plain r²SCAN's. The spectrum is of independent electrons on a finer mesh, with the empty bands raised by HSE06's shift. Tauc's line is fitted where α is 30,000 to 200,000 per cm, and no gap is given where it ends well below the cells' lowest transitions. The index is at 633 nm, from ε∞ in a finite field, with that spectrum's dispersion.", "check_against_measurements": {"summary": "Against measurements on dense films and bulk glasses of oxides and oxynitrides, this method's mean error, and its root-mean-square error in a change, were: density 1% low and 5% (45 cases); Young's modulus 18% low and 21% (29 cases); index 1% high and 3% (34 cases); dielectric constant κ 3% low and 37% (76 cases); Tauc gap 13% low and 23% (31 cases, and 1 with no value). Over amorphous materials of all sorts, they were 1% high and 2% for 50 bond lengths, and 1% high and 13% for 53 coordination numbers. No formation energy or thermal conductivity was compared.", "properties": {"density": {"bar": "met", "least_change_taken_as_resolved": "12%"}, "Young's modulus": {"bar": "missed, with an error in a change of 21% (23% among films), against a bar of 11% and 64% for predicting no change", "least_change_taken_as_resolved": "26%"}, "refractive index": {"bar": "missed, with an error in a change of 4.1% among films, against a bar of 3.5% and 19% for predicting no change", "least_change_taken_as_resolved": "7%"}, "dielectric constant κ": {"bar": "missed, with an error in a change of 37% (45% among films), against a bar of 15% and 90% for predicting no change", "least_change_taken_as_resolved": "57%"}, "mean bond length": {"bar": "missed, with an error in a change of 2.7% among films, against a bar of 2% and 22% for predicting no change", "least_change_taken_as_resolved": "4%"}, "mean coordination number": {"bar": "missed, with an error in a change of 13% (15% among films), against a bar of 10% and 69% for predicting no change", "least_change_taken_as_resolved": "17%"}}}, "atoms_in_the_cell": {"O": 62, "Si": 4, "Sn": 21, "Zn": 12}, "density_g_per_cm3": 5.605, "youngs_modulus_gpa": 106.117, "mean_coordination": 5.108, "mean_bond_length_angstrom": 2.005, "formation_energy_ev_per_atom": -1.831, "bulk_modulus_gpa": 102.798, "shear_modulus_gpa": 39.955, "failures": [], "structure_from_the_learned_potential": {"cubic_cell_side_angstrom": 10.921, "positions_angstrom": {"O": [[6.252, 2.362, 6.874], [10.904, 3.084, 7.646], [10.194, 9.866, 5.606], [1.834, 1.113, 3.306], [6.377, 3.353, 0.937], [2.262, 9.625, 4.488], [10.263, 9.035, 8.062], [7.974, 10.61, 8.137], [10.077, 3.483, 10.341], [7.52, 2.05, 9.361], [6.326, 5.717, 8.086], [3.257, 9.09, 1.842], [1.874, 6.898, 3.209], [4.002, 7.978, 5.396], [2.978, 9.826, 6.986], [8.655, 4.571, 8.248], [7.04, 5.561, 2.831], [7.842, 10.108, 2.737], [9.498, 3.591, 2.843], [3.685, 3.913, 1.154], [8.406, 7.682, 9.657], [0.741, 0.974, 6.282], [1.492, 9.148, 9.745], [5.828, 8.663, 3.593], [10.298, 0.842, 9.086], [2.567, 6.187, 0.529], [5.295, 3.231, 3.651], [0.262, 1.447, 1.037], [9.778, 6.374, 1.939], [7.391, 1.712, 3.956], [4.361, 6.077, 2.995], [8.959, 1.641, 6.401], [5.782, 8.518, 7.678], [4.757, 0.267, 8.968], [6.444, 6.385, 5.447], [4.513, 3.427, 9.258], [6.418, 10.422, 5.209], [0.932, 4.312, 1.768], [8.186, 5.038, 0.221], [3.893, 1.148, 0.896], [0.549, 8.059, 0.834], [8.169, 7.936, 6.429], [5.187, 6.07, 10.616], [2.24, 1.048, 9.418], [1.551, 3.922, 9.66], [3.36, 6.002, 8.534], [3.856, 1.762, 5.302], [10.115, 1.115, 3.52], [8.345, 1.241, 0.844], [4.46, 4.392, 5.757], [0.081, 3.105, 4.904], [9.462, 9.836, 0.136], [2.596, 3.767, 3.844], [4.014, 8.603, 9.867], [5.294, 0.432, 3.093], [1.375, 7.824, 6.184], [10.808, 9.668, 2.899], [10.235, 6.044, 6.976], [10.855, 6.299, 9.891], [8.291, 4.448, 5.141], [9.941, 7.076, 4.377], [2.207, 3.323, 6.415]], "Si": [[0.767, 2.632, 6.322], [6.445, 10.188, 3.491], [2.623, 8.758, 5.843], [3.321, 3.302, 5.235]], "Sn": [[10.692, 4.856, 8.534], [8.141, 3.049, 0.051], [10.344, 8.322, 10.013], [8.996, 2.567, 4.606], [5.787, 1.561, 5.057], [4.968, 2.43, 1.871], [3.392, 4.807, 10.156], [6.075, 8.328, 5.676], [0.677, 10.815, 4.454], [10.297, 7.885, 6.28], [2.641, 5.209, 2.378], [0.562, 2.622, 2.727], [0.643, 2.079, 10.041], [4.977, 7.07, 8.845], [5.616, 5.155, 4.204], [9.874, 0.054, 7.3], [3.044, 10.173, 8.87], [0.133, 7.686, 2.756], [8.915, 5.472, 3.484], [9.484, 10.884, 1.865], [2.506, 8.151, 0.274]], "Zn": [[10.453, 5.171, 0.57], [6.379, 5.426, 1.017], [8.141, 2.836, 7.681], [7.781, 5.88, 9.464], [4.026, 1.755, 9.941], [7.74, 8.695, 8.209], [3.836, 7.979, 3.342], [8.026, 5.82, 6.698], [5.24, 4.079, 7.606], [6.345, 0.817, 8.187], [3.188, 0.011, 2.346], [8.567, 0.302, 9.967]]}}, "structure_relaxed_by_dft": {"cubic_cell_side_angstrom": 10.909, "positions_angstrom": {"O": [[6.254, 2.371, 6.863], [10.88, 3.086, 7.629], [10.179, 9.856, 5.586], [1.847, 1.117, 3.307], [6.366, 3.356, 0.942], [2.284, 9.613, 4.476], [10.258, 9.023, 8.044], [7.966, 10.606, 8.123], [10.063, 3.477, 10.324], [7.512, 2.055, 9.357], [6.31, 5.717, 8.079], [3.262, 9.073, 1.837], [1.868, 6.886, 3.218], [4.009, 7.956, 5.415], [2.944, 9.812, 6.984], [8.64, 4.569, 8.239], [7.029, 5.576, 2.827], [7.843, 10.077, 2.737], [9.471, 3.579, 2.815], [3.674, 3.91, 1.158], [8.405, 7.671, 9.649], [0.74, 0.977, 6.27], [1.482, 9.137, 9.725], [5.826, 8.64, 3.602], [10.291, 0.838, 9.068], [2.555, 6.18, 0.533], [5.303, 3.221, 3.652], [0.274, 1.444, 1.036], [9.765, 6.37, 1.927], [7.384, 1.686, 3.945], [4.356, 6.067, 2.993], [8.949, 1.634, 6.383], [5.767, 8.521, 7.679], [4.758, 0.258, 8.958], [6.432, 6.376, 5.452], [4.512, 3.433, 9.25], [6.404, 10.412, 5.208], [0.927, 4.31, 1.779], [8.175, 5.042, 0.23], [3.885, 1.144, 0.892], [0.548, 8.051, 0.837], [8.148, 7.949, 6.419], [5.174, 6.076, 10.602], [2.238, 1.04, 9.413], [1.551, 3.916, 9.644], [3.335, 6.009, 8.523], [3.856, 1.75, 5.305], [10.106, 1.109, 3.516], [8.343, 1.248, 0.861], [4.458, 4.384, 5.751], [0.079, 3.11, 4.885], [9.457, 9.826, 0.135], [2.598, 3.752, 3.836], [4.007, 8.592, 9.858], [5.283, 0.415, 3.084], [1.359, 7.806, 6.142], [10.805, 9.653, 2.901], [10.22, 6.034, 6.958], [10.851, 6.296, 9.871], [8.262, 4.432, 5.119], [9.913, 7.062, 4.37], [2.205, 3.318, 6.41]], "Si": [[0.762, 2.634, 6.307], [6.441, 10.169, 3.486], [2.623, 8.736, 5.835], [3.32, 3.294, 5.232]], "Sn": [[10.67, 4.853, 8.517], [8.133, 3.052, 0.067], [10.34, 8.318, 9.998], [8.982, 2.557, 4.588], [5.786, 1.556, 5.055], [4.952, 2.433, 1.868], [3.374, 4.802, 10.145], [6.08, 8.32, 5.68], [0.692, 10.799, 4.449], [10.273, 7.878, 6.268], [2.634, 5.204, 2.384], [0.568, 2.61, 2.723], [0.642, 2.073, 10.026], [4.961, 7.065, 8.833], [5.616, 5.147, 4.199], [9.862, 0.051, 7.285], [3.043, 10.159, 8.866], [0.131, 7.675, 2.758], [8.901, 5.458, 3.463], [9.478, 10.863, 1.865], [2.5, 8.143, 0.275]], "Zn": [[10.448, 5.165, 0.563], [6.364, 5.436, 1.013], [8.147, 2.828, 7.674], [7.761, 5.872, 9.457], [4.03, 1.758, 9.924], [7.719, 8.695, 8.217], [3.841, 7.971, 3.344], [8.003, 5.809, 6.691], [5.236, 4.073, 7.592], [6.34, 0.829, 8.177], [3.212, 0.003, 2.365], [8.55, 0.312, 9.962]]}}, "run_times": ["melt and quench on the learned potential PET-MAD-S 1.6 (with VASP's single points, to correct its pressure), 6 runs (99 to 102 atoms): 3,182 to 4,389 s each on 16 vCPUs (AMD EPYC).", "r²SCAN+rVV10 relaxation in VASP, 6 runs (99 to 102 atoms): 570 to 1,352 s each on 16 vCPUs (AMD EPYC, Intel Xeon).", "r²SCAN response to a field in VASP, 4 runs (99 to 102 atoms): 1,718 to 3,416 s each on 16 vCPUs (AMD EPYC, Intel Xeon).", "r²SCAN+rVV10 force constants in VASP, 4 runs (99 to 102 atoms): 1,800 to 2,445 s each on 16 vCPUs (AMD EPYC).", "r²SCAN+rVV10 elastic constants in VASP, 6 runs (99 to 102 atoms): 1,990 to 7,938 s each on 16 vCPUs (AMD EPYC).", "HSE06 levels in VASP, 4 runs (99 to 102 atoms): 307 to 414 s each on 16 vCPUs (AMD EPYC).", "r²SCAN optical spectrum in VASP, 4 runs (99 to 102 atoms): 1,524 to 2,423 s each on 16 vCPUs (AMD EPYC, Intel Xeon).", "r²SCAN response to a field in VASP (again, by damped steps, as the Born charges had missed their sum rule) (102 atoms): 7,649 s on 16 vCPUs (AMD EPYC)."]}